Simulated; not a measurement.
{"formula": "BaPdO3", "space_group": "P6_3cm", "property": "relaxed structure and formation energy", "method": {"name": "r²SCAN", "program": "dft", "known_error": "On oxides and halides in our tests, it missed measured formation enthalpies by 0.07 eV per atom and volumes by 1% on average. Its competing phases and elements may have used any of our builds. Put on one zero, their energies agreed within 0.13 meV per atom in nine of ten, but about one magnetic run in fifty ended in another state."}, "notes": ["A learned potential took the relaxation's first steps, and DFT finished it. No distortion of lower symmetry was looked for, except any that an order of spins or orbitals brings, so the crystal may be unstable against one.", "The hull is built from a list of measured and predicted phases of these elements, in the same method. Most of those were relaxed by a learned potential and then loosely by DFT, which in a few left the potential's cell as it was.", "In our tests the cohesive energies of 22 transition metals missed by 0.4 eV per atom on average, and a compound carries its elements' errors in proportion.", "A label such as Pd1 counts that element's sites, in the structure's order.", "The formation energy is relative to bcc Ba, fcc Pd (ferromagnetic in r²SCAN, unlike the real metal; the moments lower that metal by about 10 meV per Pd atom) and O₂ molecules.", "In our tests on compounds of Rh, Ir, Pd, Pt or Au with oxygen or a halogen, the gap in r²SCAN was typically 30 to 50% narrower than HSE06's, which may itself be too wide."], "structure": {"cell": {"a": 9.858, "c": 5.367}, "sites": [["Ba", "6c", 0.3343, 0, 0], ["Pd", "2a", 0, 0, 0.1353], ["Pd", "4b", "1/3", "2/3", 0.3542], ["O", "6c", 0.1528, 0, 0.3833], ["O", "12d", 0.1809, 0.5138, 0.6063]], "relaxed_in": "r²SCAN", "before_relaxation": {"source": "a guess, made by putting other elements into another crystal's structure, and relaxing or resizing it with learned potentials", "space_group": "P6_3cm", "cell": {"a": 9.885, "c": 5.302}, "sites": [["Ba", "6c", 0.3345, 0, 0], ["Pd", "2a", 0, 0, 0.1419], ["Pd", "4b", "1/3", "2/3", 0.3441], ["O", "6c", 0.154, 0, 0.3891], ["O", "12d", 0.1798, 0.5123, 0.5965]]}}, "values": {"formation_energy_eV_per_atom": -1.664, "energy_above_hull_meV_per_atom": 0, "cohesive_energy_eV_per_atom": 4.6, "band_gap_eV": 1.91, "gap_is_direct": false, "least_direct_gap_eV": 2.06, "density_g_per_cm3": 6.44, "volume_Å3_per_atom": 15.06, "magnetic_order": "none", "dimensions_of_bonding": 3, "is_polar": true, "nearest_neighbours_Å": {"Pd–O": 2.01, "Ba–O": 2.73}, "neighbours": {"Ba": "9 O at 2.73 to 2.93 Å [3 more O at 3.71 to 3.76 Å]", "Pd1": "6 O (3 at 2.01 and 3 at 2.02 Å) [PdO₆ octahedron, angles 80 to 99°]", "Pd2": "6 O (3 at 2.01 and 3 at 2.02 Å) [PdO₆ octahedron, angles 80 to 100°]", "O1": "2 Pd at 2.01 and 2.02 Å (83° apart) and 3 Ba (1 at 2.73 and 2 at 2.93 Å)", "O2": "2 Pd at 2.01 and 2.02 Å (83° apart) and 3 Ba (1 at 2.76 and 2 at 2.90 Å)"}, "shortest_distances_of_other_pairs_Å": {"Pd–Pd": 2.68, "Ba–Pd": 3.37}, "lowest_mixture_of_other_formulas": [{"formula": "Ba6Pd5O15", "space_group": "C2", "share_of_atoms": 0.847, "formation_energy_eV_per_atom": -1.802, "structure_is_by_analogy": true}, {"formula": "BaPd8O16", "space_group": "P2/c", "share_of_atoms": 0.116, "formation_energy_eV_per_atom": -0.733, "structure_is_by_analogy": true}, {"formula": "O2", "space_group": "C2/m", "share_of_atoms": 0.037, "formation_energy_eV_per_atom": -0.028, "structure_is_from": "the Materials Project"}], "energy_above_that_mixture_meV_per_atom": -52}, "notes_on_the_results": {"notes": ["Through its 9 O, Ba shares faces with 3 Pd, edges with 6 Ba and 3 Pd, and corners with 6 Ba and 3 Pd. Through its 6 O, each Pd shares faces with 3 Ba and 2 Pd, edges with 3 Ba, and corners with 3 Ba.", "Another structure of this formula, one from OQMD in space group P6_3mc, lies 16 meV per atom above the crystal.", "The relaxed crystal is itself among the listed phases, one built by analogy with a form of BaMnO₃.", "No moments survive from a start with parallel spins.", "The band gap is indirect, from K to a point near k = (0.5, 0, 0.43). The least direct gap lies at M. Here k is in the reciprocal axes of the conventional cell."]}, "run_times": {"relaxation_and_ground_state": ["The learned potential PET-MAD, first guess at the structure, which DFT may not use (30 atoms): 13 s on 4 vCPUs (Intel Xeon).", "r²SCAN single point, 2 runs (30 atoms): 45 s (112 k-points) and 48 s (45 k-points, spin-polarised) on 4 vCPUs (AMD EPYC).", "r²SCAN relaxation (30 atoms, 45 k-points, 6 steps): 19 s on 16 vCPUs (AMD EPYC).", "r²SCAN single point with band energies, 2 runs (30 atoms, 45 k-points): 21 s (bands at 46 k-points) and 30 s (bands at 54 k-points) on 16 vCPUs (AMD EPYC).", "Together these used 26 vCPU-minutes."]}}